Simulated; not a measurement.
{"material": "amorphous SiO₂/largely crystalline HfO₂ with an oxide layer of 75% V and 25% Be", "family": "dipole layers between amorphous silica and largely crystalline hafnia", "design": {"dopant": "Be", "codopant": "V", "share": 75}, "added_cations_1e14_per_cm2": {"Be": 1.81, "V": 5.44}, "method": "Learned potentials made this structure. NEP89 quenched the two films, and PET-MAD relaxed them, and then, with every mass set to 25 u, melted the middle of the stack at 5000 K, held it at 3200 K for 4.5 ps, cooled it to 1400 K in 9 ps and then to 100 K, and relaxed it. r²SCAN at 500 eV (PAW, Γ point, dipole correction) then relaxed it for up to 12 steps, towards 0.12 eV/Å. Atoms tagged 0 stayed where the potentials put them, and those tagged 2 moved as one body. The undoped stacks' and crystalline oxides' values were calculated beforehand in the DFT code, with the same PAW files. A threshold shift is the vacuum step of a blank, which is the same stack with a layer of HfO₂, less this stack's.", "check_against_measurements": "This method missed its check: for six elements, differences between mean shifts were 0.32 V off, where 0.25 was allowed and predicting no change gives 0.44. That supports a large change's direction, and not its size. The other quantities are unchecked. No measured shift was compared for Be. No measured shift was compared for V.", "limits": "There is no silicon channel, gate metal or fixed charge, and the layer was put at the interface by hand. The potentials have no explicit long-range electrostatics. PET-MAD's energies favour large dipoles more than r²SCAN's do, so it probably exaggerates differences between layers. The slab's free faces can set its gap. The melt's height is fixed by an assumed volume for each oxide, which the added thickness mostly repeats.", "note": "This is one small glass. Its step scatters from glass to glass by 0.6 to 1.2 V, depending on the layer, so only the mean of many is a prediction. A state's shares are as the DFT code divides it among the atoms, and another division would give other shares.", "zero_of_the_shifts": "The blank only adds HfO₂ to HfO₂, which should shift nothing, yet its vacuum step lies 0.26 ± 0.05 V from that of the stack with no layer, for an unknown cause. So the zero of these shifts is unsure by about that much, and those from the blank were mostly more negative than the measured ones.", "threshold_shift_of_all_cells_V": {"mean": 0.0, "standard_error": 0.072, "cells": 127, "mean_from_the_stack_with_no_layer": 0.265}, "r2SCAN": {"vacuum_step_hafnia_less_silica_eV": -2.111, "slab_gap_eV": 1.409, "highest_filled_state_shares": {"Si": 0.03, "O": 0.94, "Hf": 0.01, "V": 0.0, "Be": 0.02}, "lowest_empty_state_shares": {"Si": 0.01, "O": 0.26, "Hf": 0.01, "V": 0.71, "Be": 0.0}, "threshold_shift_V": 0.506, "largest_force_left_eV_per_angstrom": 0.127, "dopants": {"Be": {"effective_coordination_number": 3.46, "oxygen_bond_angstrom": 1.621, "share_of_its_oxygens_on_Si": 0.25, "share_of_its_oxygens_on_Hf": 0.75}, "V": {"effective_coordination_number": 3.71, "oxygen_bond_angstrom": 1.705, "share_of_its_oxygens_on_Si": 0.25, "share_of_its_oxygens_on_Hf": 0.35}}, "Si_O_Si_bridges": 44, "oxygens_on_one_Si": 8, "O_O_bonds": 0}, "structure_from_the_learned_potentials": {"cell_angstrom": [10.5, 10.5, 30.0], "elements": "Si Si O O Si O O Si O Si Si Si O O O O Si Si O O O O Si O O O O O Si O Si O O O O O Si O Si O Si O O O O O O O O O Si O Si Si Si Si O Si O O O O O Si Si O O O O O O Si O Hf O Hf O O O O O O O O O Hf O Hf Hf O O O O O O Hf Hf O Hf Hf O O O O O O Hf Hf O Hf Hf Hf O O Hf O Hf O O Hf O Hf O O Hf Hf O Hf O O O O O O Hf O O O O Hf O Hf O O V V O O Be O V O O V O Be O V O O O O O O O O O V O", "tags": "0110000100011010001011010101101001010110101110000001011100011110110101012221211111212112122112121111211222211121222122222222121122211122112211111111111111111111111111111", "positions_angstrom": [[4.136, 7.156, 6.623], [7.872, 10.465, 12.725], [8.394, 3.313, 15.269], [8.192, 3.64, 8.941], [0.783, 10.255, 6.275], [3.46, 0.611, 9.307], [5.888, 6.121, 8.842], [4.565, 6.312, 12.022], [10.328, 5.417, 8.22], [1.398, 2.364, 6.768], [1.23, 7.497, 6.194], [7.512, 5.597, 12.31], [8.722, 9.472, 11.722], [1.045, 3.868, 6.344], [2.691, 2.877, 10.42], [9.166, 0.664, 9.14], [3.33, 0.616, 7.7], [4.938, 7.411, 9.238], [5.94, 5.823, 12.709], [4.761, 0.127, 7.16], [2.783, 3.086, 13.436], [1.828, 4.696, 15.05], [5.347, 4.935, 7.82], [3.732, 0.835, 11.783], [4.253, 4.158, 8.729], [10.351, 8.686, 19.13], [7.31, 9.97, 7.376], [1.321, 6.405, 10.193], [9.088, 7.942, 11.249], [4.71, 5.647, 6.504], [8.805, 3.893, 10.412], [0.608, 2.029, 8.15], [0.932, 1.259, 5.64], [1.135, 0.812, 10.485], [3.703, 7.352, 8.182], [7.537, 4.235, 11.353], [5.804, 9.42, 7.444], [5.247, 2.689, 10.819], [1.37, 3.894, 13.71], [8.168, 1.87, 6.994], [10.453, 1.542, 9.598], [9.794, 10.191, 6.871], [8.688, 1.28, 13.272], [6.531, 0.513, 11.906], [3.706, 7.04, 13.201], [0.265, 6.257, 5.751], [1.03, 7.616, 7.824], [5.348, 8.243, 6.376], [2.071, 10.156, 7.293], [5.714, 8.797, 8.948], [7.937, 3.423, 7.368], [9.834, 2.643, 10.612], [8.584, 0.428, 7.618], [2.702, 1.252, 10.569], [4.072, 3.73, 10.301], [0.444, 5.943, 11.499], [6.418, 3.913, 7.191], [10.377, 4.962, 6.658], [2.784, 7.264, 5.766], [4.626, 7.393, 10.809], [10.328, 7.31, 12.132], [9.757, 5.157, 10.727], [0.185, 2.847, 13.949], [0.256, 6.779, 8.988], [5.24, 1.486, 11.924], [7.803, 6.985, 11.467], [2.973, 2.084, 7.07], [9.608, 7.759, 9.672], [0.846, 8.879, 5.424], [1.166, 4.961, 12.535], [8.918, 4.305, 6.413], [9.308, 2.151, 14.53], [3.498, 0.268, 24.512], [10.118, 7.266, 23.049], [5.984, 2.017, 22.748], [8.657, 5.525, 20.372], [5.982, 5.516, 22.756], [7.456, 7.127, 20.813], [2.892, 8.813, 16.235], [6.326, 3.398, 17.375], [1.699, 0.573, 17.4], [4.202, 8.411, 18.652], [0.733, 9.014, 22.756], [9.085, 3.325, 18.522], [0.73, 5.517, 22.762], [3.385, 9.03, 20.479], [9.593, 0.24, 20.859], [2.205, 2.017, 24.14], [8.712, 8.854, 20.434], [8.746, 3.765, 24.517], [8.707, 2.022, 22.553], [7.429, 3.927, 20.741], [9.066, 0.849, 18.476], [3.46, 2.023, 22.556], [7.153, 9.038, 19.258], [10.118, 3.766, 23.046], [2.88, 1.874, 20.514], [3.592, 1.868, 15.798], [0.474, 3.92, 18.994], [8.657, 2.134, 20.257], [5.983, 9.015, 22.753], [9.939, 7.223, 21.01], [9.933, 3.818, 20.898], [3.458, 9.014, 22.56], [3.496, 3.766, 24.515], [8.704, 5.515, 22.56], [2.204, 5.515, 24.145], [5.999, 3.671, 19.418], [1.923, 6.567, 17.33], [6.106, 7.381, 19.348], [2.204, 9.014, 24.144], [0.348, 0.125, 18.906], [8.746, 0.269, 24.507], [8.745, 7.266, 24.519], [7.453, 9.014, 24.141], [10.354, 5.819, 19.12], [10.121, 0.266, 23.04], [6.305, 3.765, 24.566], [3.455, 5.515, 22.559], [7.455, 2.017, 24.137], [3.495, 7.265, 24.514], [4.871, 0.267, 23.042], [6.308, 0.268, 24.566], [1.055, 3.764, 24.572], [3.349, 5.582, 20.428], [7.453, 5.515, 24.144], [0.907, 1.973, 19.682], [7.987, 1.979, 17.078], [1.058, 0.267, 24.567], [1.055, 7.268, 24.576], [6.305, 7.266, 24.569], [1.974, 10.382, 20.215], [4.354, 0.295, 20.909], [4.714, 7.315, 20.919], [4.867, 3.766, 23.041], [8.707, 9.012, 22.558], [4.564, 3.653, 20.878], [4.762, 9.301, 14.647], [0.733, 2.018, 22.753], [4.868, 7.264, 23.043], [6.888, 1.867, 19.4], [5.926, 5.234, 16.692], [4.504, 6.768, 16.382], [1.63, 3.31, 17.345], [3.368, 7.616, 17.252], [6.346, 9.652, 15.431], [7.444, 9.581, 14.028], [5.317, 2.132, 13.465], [0.492, 7.226, 19.753], [3.688, 2.066, 18.652], [1.096, 6.128, 15.744], [4.758, 4.247, 15.177], [10.004, 5.748, 15.731], [2.637, 1.96, 17.278], [7.076, 5.674, 18.718], [8.519, 5.018, 14.968], [8.552, 5.333, 13.465], [4.151, 2.883, 14.482], [2.11, 7.235, 20.183], [6.62, 8.493, 16.504], [9.454, 1.226, 15.849], [2.151, 4.042, 20.193], [4.61, 5.491, 18.863], [7.368, 5.721, 15.729], [2.469, 9.47, 13.399], [6.63, 0.679, 16.24], [3.935, 4.976, 11.32], [3.22, 8.414, 14.26], [1.517, 7.384, 14.735]]}, "structure_after_r2SCAN": {"cell_angstrom": [10.5, 10.5, 30.0], "elements": "Si Si O O Si O O Si O Si Si Si O O O O Si Si O O O O Si O O O O O Si O Si O O O O O Si O Si O Si O O O O O O O O O Si O Si Si Si Si O Si O O O O O Si Si O O O O O O Si O Hf O Hf O O O O O O O O O Hf O Hf Hf O O O O O O Hf Hf O Hf Hf O O O O O O Hf Hf O Hf Hf Hf O O Hf O Hf O O Hf O Hf O O Hf Hf O Hf O O O O O O Hf O O O O Hf O Hf O O V V O O Be O V O O V O Be O V O O O O O O O O O V O", "tags": "0110000100011010001011010101101001010110101110000001011100011110110101012221211111212112122112121111211222211121222122222222121122211122112211111111111111111111111111111", "positions_angstrom": [[4.136, 7.156, 6.623], [7.684, 10.377, 12.516], [8.153, 3.113, 15.106], [8.192, 3.64, 8.941], [0.783, 10.255, 6.275], [3.46, 0.611, 9.307], [5.888, 6.121, 8.842], [4.421, 6.249, 11.948], [10.328, 5.417, 8.22], [1.398, 2.364, 6.768], [1.23, 7.497, 6.194], [7.367, 5.542, 12.242], [8.546, 9.416, 11.523], [1.045, 3.868, 6.344], [2.587, 2.839, 10.343], [9.166, 0.664, 9.14], [3.33, 0.616, 7.7], [4.938, 7.411, 9.238], [5.792, 5.755, 12.627], [4.761, 0.127, 7.16], [2.523, 2.952, 13.436], [1.436, 4.553, 15.091], [5.347, 4.935, 7.82], [3.568, 0.8, 11.789], [4.253, 4.158, 8.729], [9.56, 8.177, 19.038], [7.31, 9.97, 7.376], [1.263, 6.404, 10.236], [8.958, 7.877, 11.153], [4.71, 5.647, 6.504], [8.767, 3.859, 10.415], [0.608, 2.029, 8.15], [0.932, 1.259, 5.64], [1.072, 0.749, 10.454], [3.703, 7.352, 8.182], [7.466, 4.157, 11.329], [5.804, 9.42, 7.444], [5.11, 2.696, 10.886], [1.128, 3.802, 13.684], [8.168, 1.87, 6.994], [10.437, 1.546, 9.582], [9.794, 10.191, 6.871], [8.513, 1.158, 13.089], [6.34, 0.485, 11.778], [3.476, 6.886, 13.116], [0.265, 6.257, 5.751], [1.03, 7.616, 7.824], [5.348, 8.243, 6.376], [2.071, 10.156, 7.293], [5.714, 8.797, 8.948], [7.937, 3.423, 7.368], [9.828, 2.639, 10.616], [8.584, 0.428, 7.618], [2.618, 1.215, 10.528], [3.962, 3.703, 10.265], [0.341, 5.934, 11.504], [6.418, 3.913, 7.191], [10.377, 4.962, 6.658], [2.784, 7.264, 5.766], [4.564, 7.38, 10.798], [10.174, 7.293, 12.101], [9.673, 5.146, 10.726], [-0.04, 2.72, 13.828], [0.256, 6.779, 8.988], [5.064, 1.454, 11.933], [7.677, 6.912, 11.381], [2.973, 2.084, 7.07], [9.544, 7.709, 9.614], [0.846, 8.879, 5.424], [1.014, 4.929, 12.559], [8.918, 4.305, 6.413], [9.102, 1.984, 14.37], [2.593, -0.292, 24.426], [9.212, 6.705, 22.963], [5.079, 1.456, 22.663], [7.817, 5.008, 20.205], [5.076, 4.955, 22.67], [6.601, 6.597, 20.774], [2.801, 8.638, 15.971], [5.837, 2.908, 17.414], [1.059, 0.057, 17.336], [3.48, 8.172, 18.666], [-0.173, 8.454, 22.67], [8.356, 2.83, 18.395], [-0.175, 4.956, 22.676], [2.462, 8.465, 20.437], [8.749, -0.292, 20.724], [1.3, 1.456, 24.055], [7.902, 8.318, 20.334], [7.841, 3.204, 24.431], [7.802, 1.461, 22.467], [6.53, 3.435, 20.367], [8.313, 0.399, 18.267], [2.555, 1.463, 22.471], [6.369, 8.52, 19.151], [9.212, 3.206, 22.96], [2.039, 1.322, 20.45], [3.001, 1.479, 15.743], [-0.28, 3.409, 18.918], [7.835, 1.588, 20.138], [5.077, 8.455, 22.667], [9.104, 6.677, 20.902], [9.066, 3.298, 20.793], [2.553, 8.454, 22.474], [2.59, 3.205, 24.429], [7.799, 4.955, 22.474], [1.298, 4.954, 24.059], [5.02, 2.714, 19.314], [1.539, 6.548, 17.201], [5.322, 6.883, 19.296], [1.298, 8.454, 24.058], [-0.439, -0.392, 18.767], [7.841, -0.292, 24.421], [7.84, 6.706, 24.433], [6.548, 8.454, 24.055], [9.625, 5.298, 19.006], [9.216, -0.294, 22.954], [5.4, 3.204, 24.48], [2.55, 4.955, 22.473], [6.549, 1.456, 24.051], [2.59, 6.705, 24.428], [3.965, -0.294, 22.956], [5.402, -0.292, 24.48], [0.15, 3.204, 24.486], [2.632, 5.017, 20.344], [6.547, 4.954, 24.058], [0.096, 1.445, 19.582], [7.621, 1.683, 16.775], [0.152, -0.293, 24.481], [0.15, 6.708, 24.49], [5.399, 6.706, 24.483], [1.095, 9.844, 20.14], [3.458, -0.243, 20.846], [3.837, 6.783, 20.838], [3.962, 3.205, 22.955], [7.802, 8.452, 22.472], [3.67, 3.021, 20.85], [4.424, 9.267, 14.202], [-0.172, 1.457, 22.667], [3.962, 6.703, 22.957], [6.022, 1.075, 19.648], [5.62, 4.834, 16.808], [4.353, 6.504, 16.81], [0.954, 2.792, 17.267], [3.02, 7.483, 17.127], [5.998, 9.503, 15.041], [7.22, 9.443, 13.764], [5.069, 1.982, 13.523], [-0.304, 6.688, 19.662], [3.01, 1.597, 18.611], [0.711, 6.052, 15.643], [4.268, 3.885, 15.337], [9.612, 5.733, 15.7], [1.975, 1.464, 17.18], [6.617, 5.539, 18.49], [8.176, 4.83, 14.88], [8.356, 5.309, 13.446], [3.783, 2.552, 14.538], [1.309, 6.673, 20.082], [6.264, 8.322, 16.054], [9.192, 1.004, 15.665], [1.358, 3.524, 20.092], [4.064, 4.83, 18.957], [6.939, 5.281, 15.653], [2.073, 9.266, 13.083], [6.219, 0.509, 15.911], [3.749, 4.956, 11.25], [2.898, 8.316, 14.005], [1.215, 7.25, 14.6]]}, "run_times": ["melt and quench of 2 cells with the learned potential PET-MAD, 64 runs (169 atoms): 3,076 to 5,686 s each on 4 vCPUs (AMD EPYC, Intel Xeon).", "r²SCAN relaxation, 127 runs (169 atoms): 107 to 1,197 s each on 16 vCPUs (AMD EPYC, Intel Xeon).", "HSE06 single point, 4 runs (169 atoms): 589 to 665 s each on 16 vCPUs (AMD EPYC)."]}